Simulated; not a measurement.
{"formula": "RbSn2VBr8", "space_group": "P-1", "property": "magnetic ground state among collinear orders", "method": {"name": "r²SCAN+U+rVV10 (U = 1 eV on V)", "program": "dft", "known_error": "On oxides and halides with a U in our tests, it told rightly whether a magnet has a net moment or is an antiferromagnet in 158 of 184, missed measured ordered moments by 0.3 μB on average, and gave an order to 10 of 11 that really have none. Its competing phases and elements may have used any of our builds. Put on one zero, their energies agreed within 0.13 meV per atom in nine of ten, but about one magnetic run in fifty ended in another state."}, "notes": ["The moments are spins alone, and a site's is that within a sphere whose radius is about 0.4 of its atom's shortest bond.", "The values with spin–orbit coupling rest on a further run, with no atom moved and the spins started along c. All the others leave it out.", "In our tests on five chlorides and bromides, the gap in r²SCAN with a U was up to 1.5 eV too narrow."], "caution": "Some of these results are doubtful; see the notes after them.", "values": {"magnetic_order": "ferromagnetic", "kind_of_order_is_decided_in_this_method": false, "net_moment_μB_per_formula_unit": 2.0, "magnetisation_T": 0.06, "site_moments_μB": {"V": 1.88}, "with_spin_orbit": {"sizes_of_spin_moments_μB": {"V": 1.88}, "net_spin_moment_μB_per_formula_unit": 2.0}, "without_it_on_the_same_k_points": {"sizes_of_spin_moments_μB": {"V": 1.88}, "net_spin_moment_μB_per_formula_unit": 2.0}, "list_of_orders": [{"order": "parallel spins", "energy_meV_per_magnetic_atom": 0}, {"order": "spins opposed in none of the V–V pairs at 6.73 Å, none at 7.29 Å and all at 8.27 Å", "energy_meV_per_magnetic_atom": 0.1}, {"order": "spins opposed in none of the V–V pairs at 6.73 Å, all at 7.29 Å and none at 8.27 Å", "energy_meV_per_magnetic_atom": 0.3}, {"order": "spins opposed in all of the V–V pairs at 6.73 Å, none at 7.29 Å and none at 8.27 Å", "energy_meV_per_magnetic_atom": 0.4}]}, "structure": {"cell": {"a": 7.285, "b": 6.731, "c": 8.269, "alpha": 106.44, "beta": 90.39, "gamma": 89.8}, "sites": [["Rb", "1a", 0, 0, 0], ["Sn", "2i", 0.4408, 0.4802, 0.7366], ["V", "1g", 0, 0.5, 0.5], ["Br", "2i", 0.0648, 0.3901, 0.7738], ["Br", "2i", 0.2446, 0.2485, 0.352], ["Br", "2i", 0.2404, 0.7823, 0.5976], ["Br", "2i", 0.5734, 0.2294, 0.9578]], "relaxed_in": "r²SCAN+U+rVV10 (U = 1 eV on V)", "starting_structure": "a calculated one from the Alexandria database"}, "ground_state": {"method": "r²SCAN+U+rVV10", "program": "dft", "energy_above_hull_meV_per_atom": 40}, "notes_on_the_results": {"notes": ["By their coarse meshes of k-points, the list's energies can be several meV off.", "The lowest orders that were compared lie within 1 meV per magnetic atom of each other, so in this method the crystal would order only below about 10 K, if at all, unless other pairs of spins couple more strongly.", "The crystal's relaxation moved far from the starting structure.", "The magnetic order is undecided, since the lowest states are too close to rank with confidence. One of them has opposed spins and no net moment, and the values are for another.", "This is the lowest state found from 13 collinear starts. The list's distances and energies, per V, are from rougher runs with fewer k-points, on the structure relaxed from parallel spins. With the full k-points, and relaxed only where that promised a gain, the best other state lies 0.1 meV per V higher. The gap depends on the order: in r²SCAN+U+rVV10 and on the same k-points, another state, with opposed spins and no net moment, has a gap that is 0.06 eV wider. The list leaves out further states, from +0.4 up.", "The electrons with a U may settle in several states, and this is the lowest that a search found in this cell."]}}